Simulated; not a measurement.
{"formula": "V6FeAl", "space_group": "Pm-3", "property": "magnetocrystalline anisotropy and orbital moments", "method": {"name": "r²SCAN with spin–orbit coupling, by second variation with a local stand-in for r²SCAN's exchange–correlation kernel in the spins' response", "program": "dft", "known_error": "We haven't tested its orbital moments against measurements."}, "notes": ["Orbital moments are means over a site's atoms, within atomic spheres, in second variation, and positive where parallel to the atom's spin.", "The finest k-mesh has 432 points, with 68 empty bands and a smearing of 0.1 eV.", "The remaining notes are on the crystal's structure and ground state.", "r²SCAN puts the magnetic metals Cr, Fe and Co too low in energy beside many of their compounds, so one that has been made can seem unstable, most of all where that element is among its competing phases.", "r²SCAN can give a metal moments that are too large, or that the real one lacks, and can choose the wrong order."], "values": {"anisotropy_constant_MJ_per_m3": null, "spin_magnetisation_T": 0.07, "orbital_moments_μB": {"spins along a": {"V": -0.008, "Fe": 0.031}}}, "structure": {"cell": {"a": 4.71}, "sites": [["V", "6f", 0.2426, 0, 0.5], ["Fe", "1a", 0, 0, 0], ["Al", "1b", 0.5, 0.5, 0.5]], "relaxed_in": "r²SCAN", "starting_structure": "a calculated one from the Open Quantum Materials Database"}, "ground_state": {"method": "r²SCAN", "program": "dft", "energy_above_hull_meV_per_atom": 49, "magnetic_order": "ferrimagnetic"}, "notes_on_the_results": {"notes": ["Spin–orbit coupling is added to the collinear state by second variation. In r²SCAN the spin moments within atomic spheres are V 0.29, Fe −1.80 μB.", "The crystal and its order are cubic, so to second order in the coupling no direction is favoured. The fourth-order constant that is left isn't calculated. In a metal it is usually some hundredths of a MJ/m³, but can be much more where an atom has a large orbital moment."]}, "run_times": {"this_property": ["r²SCAN single point with force-theorem magnetic anisotropy (8 atoms, 432 k-points, spin-polarised): 45 s on 4 vCPUs (AMD EPYC)."]}}